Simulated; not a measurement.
{"formula": "SrRhInSn", "space_group": "R3m", "property": "Bader charges", "method": {"name": "r²SCAN, with Bader's analysis of the density", "program": "our DFT code", "known_error": "In our tests on over 100 crystals, our DFT code's and VASP's mean charges of an element differed by 0.01 e in the median, and by about 0.3 e at most, in perchlorates, where our DFT code's match a calculation with all the electrons."}, "notes": ["A Bader charge is not an oxidation state: in a salt it's usually smaller, and in an alloy it also counts how the atoms share the space.", "Our own script averages the atoms' charges, and gives any maximum of the density on a bond between two like atoms of a non-metal or metalloid to those atoms.", "Electrons between the atoms, as in an electride, count as an atom's unless the density has a maximum there.", "The values leave out spin–orbit coupling."], "structure": {"cell": {"a": 4.595, "c": 17.294}, "sites": [["Sr", "3a", 0, 0, 0], ["Rh", "3a", 0, 0, 0.1783], ["In", "3a", 0, 0, 0.5464], ["Sn", "3a", 0, 0, 0.7946]], "relaxed_in": "r²SCAN", "starting_structure": "a calculated one from the Alexandria database"}, "values": {"mean_charges_e": {"Sr": 1.37, "Rh": -1.09, "In": -0.02, "Sn": -0.26}, "mean_basin_volumes_Å3": {"Sr": 21.3, "Rh": 26.5, "In": 26.0, "Sn": 31.6}}, "ground_state": {"method": "r²SCAN", "program": "our DFT code", "energy_above_hull_meV_per_atom": 101, "magnetic_order": "none"}, "run_times": {"this_property": ["Our DFT code, r²SCAN single point with Bader charges (4 atoms, 2,646 k-points): 31 s on 4 vCPUs (AMD EPYC)."]}}